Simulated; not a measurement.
{"formula": "La2Ni3Ga5", "space_group": "Ibam", "property": "Bader charges", "method": {"name": "r²SCAN, with Bader's analysis of the density", "program": "our DFT code", "known_error": "In our tests on over 100 crystals, our DFT code's and VASP's mean charges of an element differed by 0.01 e in the median, and by about 0.3 e at most, in perchlorates, where our DFT code's match a calculation with all the electrons."}, "notes": ["Sites are numbered by element in the order of the structure's list, and are given only where an element's atoms differ by 0.05 e or more.", "A Bader charge is not an oxidation state: in a salt it's usually smaller, and in an alloy it also counts how the atoms share the space.", "Our own script averages the atoms' charges, and gives any maximum of the density on a bond between two like atoms of a non-metal or metalloid to those atoms.", "Electrons between the atoms, as in an electride, count as an atom's unless the density has a maximum there."], "caution": "The crystal's structure or ground state is in some doubt; see the notes after the results.", "values": {"mean_charges_e": {"La": 1.46, "Ni": -0.58, "Ga": -0.24}, "charges_of_unlike_sites_e": {"Ni1": -0.39, "Ni2": -0.67, "Ga1": -0.12, "Ga2": -0.22, "Ga3": -0.31}, "mean_basin_volumes_Å3": {"La": 21.3, "Ni": 16.1, "Ga": 17.4}}, "structure": {"cell": {"a": 10.138, "b": 12.408, "c": 5.662}, "sites": [["La", "8j", 0.2249, 0.3642, 0], ["Ni", "4a", 0, 0, 0.25], ["Ni", "8j", 0.1017, 0.6389, 0], ["Ga", "4b", 0.5, 0, 0.25], ["Ga", "8g", 0, 0.2189, 0.25], ["Ga", "8j", 0.1563, 0.0961, 0]], "relaxed_in": "r²SCAN", "starting_structure": "a calculated one from the Alexandria database"}, "ground_state": {"method": "r²SCAN", "program": "our DFT code", "energy_above_hull_meV_per_atom": 18, "magnetic_order": "ferromagnetic", "kind_of_order_is_decided_in_this_method": false}, "notes_on_the_results": {"notes": ["The remaining notes are on the crystal's structure and ground state.", "The magnetic order is undecided, since the lowest states are too close to rank with confidence. DFT often gives a metal weak moments that the real one lacks, so this one's may not be real."]}, "run_times": {"this_property": ["Our DFT code, r²SCAN single point with Bader charges (20 atoms, 320 k-points, spin-polarised): 3.8 min on 16 vCPUs (Intel Xeon)."]}}